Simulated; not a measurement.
{"formula": "Y4MgZn", "space_group": "P4/mmm", "property": "a calculation that gave no result", "of": {"calculation": "magnetocrystalline anisotropy", "settings": {"functional": "r2SCAN", "self-consistent": false}}, "method": {"name": "magnetocrystalline anisotropy, for the crystal as relaxed in r²SCAN", "program": "dft"}, "notes": ["The remaining notes are on the crystal's structure and ground state.", "r²SCAN can give a metal moments that are too large, or that the real one lacks, and can choose the wrong order."], "caution": "The crystal's structure or ground state is in some doubt; see the notes after the results.", "structure": {"cell": {"a": 3.63, "c": 12.786}, "sites": [["Y", "2g", 0, 0, 0.3624], ["Y", "2h", 0.5, 0.5, 0.1665], ["Mg", "1a", 0, 0, 0], ["Zn", "1d", 0.5, 0.5, 0.5]], "relaxed_in": "r²SCAN", "starting_structure": "a calculated one from the Alexandria database"}, "ground_state": {"method": "r²SCAN", "program": "dft", "energy_above_hull_meV_per_atom": 29, "magnetic_order": "antiferromagnetic", "kind_of_order_is_decided_in_this_method": false}, "notes_on_the_results": {"notes": ["The anisotropy is not settled, since the spins' response to spin–orbit coupling could not be solved.", "The remaining notes are on the crystal's structure and ground state.", "The magnetic order is undecided, since the lowest states are too close to rank with confidence."]}, "run_times": {"this_calculation": ["r²SCAN single point with force-theorem magnetic anisotropy, stopped by an error, 2 runs (12 atoms, 100 k-points, spin-polarised): 54 to 78 s each on 16 vCPUs (AMD EPYC)."]}}